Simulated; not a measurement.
{"formula": "La5Co3", "space_group": "P-1", "property": "altermagnetism and spin splitting", "method": {"name": "r²SCAN", "program": "dft", "known_error": "Its classing of a given order agreed with a second analysis for all 137 antiferromagnets in our tests, so it is as sure as the calculated order and structure."}, "notes": ["These values belong to the calculated collinear order, which may well not be the real one, and another order would have others.", "The remaining notes are on the crystal's structure and ground state.", "r²SCAN puts the magnetic metals Cr, Fe and Co too low in energy beside many of their compounds, so one that has been made can seem unstable, most of all where that element is among its competing phases.", "r²SCAN can give a metal moments that are too large, or that the real one lacks, and can choose the wrong order."], "values": {"is_altermagnet": false, "largest_spin_moment_within_a_sphere_μB": 1.41}, "structure": {"cell": {"a": 6.61, "b": 7.228, "c": 9.457, "alpha": 85.9, "beta": 76.85, "gamma": 75.25}, "sites": [["La", "2i", 0.0188, 0.2973, 0.3318], ["La", "2i", 0.1212, 0.7953, 0.2526], ["La", "2i", 0.276, 0.4461, 0.9471], ["La", "2i", 0.3901, 0.9011, 0.8247], ["La", "2i", 0.4795, 0.2515, 0.5325], ["Co", "2i", 0.0344, 0.1391, 0.0247], ["Co", "2i", 0.1899, 0.9857, 0.5252], ["Co", "2i", 0.4121, 0.4545, 0.2405]], "relaxed_in": "r²SCAN", "starting_structure": "a calculated one from the Alexandria database"}, "ground_state": {"method": "r²SCAN", "program": "dft", "energy_above_hull_meV_per_atom": 95, "magnetic_order": "antiferromagnetic"}, "notes_on_the_results": {"notes": ["In the calculated order, spins are parallel out to 2.27 Å, and opposed in all of the Co1–Co1 pairs at 5.12 Å and in all at 5.89 Å. An element's sites are numbered as they come in the structure. The real crystal's pattern can be another.", "It isn't an altermagnet, since a translation takes one spin's atoms to the other's, which makes the two spins' bands the same at every k-point. None of the orders that were searched is one."]}}